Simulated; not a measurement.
{"formula": "Zr3PdO", "space_group": "Cmcm", "property": "relaxed structure and formation energy", "method": {"name": "r²SCAN", "program": "dft", "known_error": "On compounds other than oxides and halides in our tests, it missed measured formation enthalpies by 0.06 eV per atom and volumes by 1.6% on average. Its competing phases and elements may have used any of our builds. Put on one zero, their energies agreed within 0.13 meV per atom in nine of ten, but about one magnetic run in fifty ended in another state."}, "notes": ["A learned potential took the relaxation's first steps, and DFT finished it. No distortion of lower symmetry was looked for, except any that an order of spins or orbitals brings, so the crystal may be unstable against one.", "The hull is built from a list of measured and predicted phases of these elements, in the same method. Most of those were relaxed by a learned potential and then loosely by DFT, which in a few left the potential's cell as it was.", "In our tests the cohesive energies of 22 transition metals missed by 0.4 eV per atom on average, and a compound carries its elements' errors in proportion.", "The states at the Fermi level are averaged over about 0.1 eV.", "A label such as Zr1 counts that element's sites, in the structure's order."], "structure": {"cell": {"a": 3.375, "b": 11.203, "c": 9.006}, "sites": [["Zr", "4c", 0, 0.0561, 0.25], ["Zr", "8f", 0, 0.3701, 0.0524], ["Pd", "4c", 0, 0.7569, 0.25], ["O", "4a", 0, 0, 0]], "relaxed_in": "r²SCAN", "before_relaxation": {"source": "a calculated one from the Open Quantum Materials Database", "space_group": "Cmcm", "cell": {"a": 3.394, "b": 11.228, "c": 9.034}, "sites": [["Zr", "4c", 0, 0.0541, 0.25], ["Zr", "8f", 0, 0.3698, 0.052], ["Pd", "4c", 0, 0.7555, 0.25], ["O", "4a", 0, 0, 0]]}}, "values": {"formation_energy_eV_per_atom": -1.477, "energy_above_hull_meV_per_atom": 0, "cohesive_energy_eV_per_atom": 6.28, "band_gap_eV": 0.0, "states_at_fermi_level_per_eV_per_atom": 0.52, "unenhanced_sommerfeld_coefficient_mJ_per_K2_per_mol_of_atoms": 1.23, "density_g_per_cm3": 7.73, "volume_Å3_per_atom": 17.03, "magnetic_order": "none", "dimensions_of_bonding": 3, "is_polar": false, "nearest_neighbours_Å": {"Zr–O": 2.28, "Zr–Pd": 2.76}, "neighbours": {"Zr1": "2 O at 2.34 Å (149° apart), 3 Pd (2 at 2.81 and 1 at 3.35 Å) and 10 Zr (4 at 3.22, 4 at 3.31 and 2 at 3.37 Å)", "Zr2": "2 O at 2.28 Å (96° apart), 3 Pd (2 at 2.76 and 1 at 3.07 Å) and 10 Zr at 3.06 to 3.56 Å", "Pd": "9 Zr at 2.76 to 3.35 Å", "O": "6 Zr (4 at 2.28 and 2 at 2.34 Å) [OZr₆ octahedron, angles 84 to 96°]"}, "shortest_distances_of_other_pairs_Å": {"Pd–Pd": 3.37}, "lowest_mixture_of_other_formulas": [{"formula": "Zr4Pd2O", "space_group": "Fd-3m", "share_of_atoms": 0.7, "formation_energy_eV_per_atom": -1.246, "structure_is_from": "the Materials Project"}, {"formula": "Zr2O", "space_group": "P-31m", "share_of_atoms": 0.3, "formation_energy_eV_per_atom": -1.985, "structure_is_from": "OQMD"}], "energy_above_that_mixture_meV_per_atom": -9}, "notes_on_the_results": {"notes": ["The formation energy is relative to ω-Zr (lower in r²SCAN than its usual form), fcc Pd (ferromagnetic in r²SCAN, unlike the real metal; the moments lower that metal by about 10 meV per Pd atom) and O₂ molecules.", "Learned potentials relaxed some other structures of this formula and put them higher, and DFT didn't calculate them. The nearest is in space group I4/mcm, and is estimated to lie about 85 meV per atom higher.", "The relaxed crystal is itself among the listed phases, one from Alexandria.", "No lower state came from starting with parallel spins."]}, "run_times": {"relaxation_and_ground_state": ["The learned potential PET-MAD, first guess at the structure, which DFT may not use (10 atoms): 11 s on 4 vCPUs (AMD EPYC).", "r²SCAN single point, 5 runs (10 atoms): from 12 s (192 k-points, light settings) to 30 s (576 k-points) on 4 vCPUs (AMD EPYC), summing to 1.8 min.", "r²SCAN relaxation (10 atoms, 288 k-points, 6 steps): 13 s on 16 vCPUs (AMD EPYC).", "r²SCAN single point with band energies (10 atoms, 288 k-points, bands at 238 k-points): 14 s on 16 vCPUs (AMD EPYC).", "Together these used 15 vCPU-minutes."]}}